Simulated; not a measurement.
{"formula": "Sr3Al2P4", "space_group": "C2/c", "property": "point defect", "of": {"defect": "Pr on Sr's site", "site": ["Sr", "4e", 0, 0.0983, 0.25]}, "method": {"name": "r²SCAN supercell at one k-point, searched from several starting structures in PBEsol, corrected for its size, and set against HSE06's band edges, with the 4f electrons of Pr held in the core, as many as Pr³⁺ has", "program": "VASP 6.6.1, with our DFT code for the band edges and the permittivity, and pydefect 0.10.1 for the correction", "known_error": "This sort of defect wasn't checked systematically, but donors' levels deeper than 0.1 eV were 0.4 eV from measured ones on average, and anion vacancies' 0.6 eV; any level at which the 4f shell of Pr gains or loses an electron is missing, and so is any charge that needs one; formation energies were 0.5 eV off for Schottky and Frenkel pairs, nearly all in halides, and a like calculation of neutral oxygen vacancies was 0.8 eV off."}, "notes": ["The 4f electrons of Pr are held in the core, so any band edge, level or trapping that they would bring is left out.", "The remaining notes are on the crystal's structure and ground state.", "The gap in r²SCAN is typically 20 to 30% too narrow, by our tests."], "caution": "Some of these results are doubtful; see the notes after them.", "values": {"host_band_gap_eV": 1.98, "stable_charges": [1, 0], "further_charges_may_be_stable": true, "transition_levels": [{"charges": "+1/0", "above_valence_band_eV": 1.66, "below_conduction_band_eV": 0.31}], "formation_energy_with_fermi_level_at_valence_band_top_eV": {"+1": -0.73, "0": 0.93, "-1": 3.13, "-2": 5.6}, "formation_energy_with_fermi_level_in_mid_gap_eV": 0.26, "growth_for_these_energies": {"favours_the_defect": "most", "chemical_potentials_from_elements_at_0_K_eV": {"Pr": -2.04, "Sr": -1.59}, "in_equilibrium_with": ["elemental Al", "solid AlP from the Materials Project", "solid PrP from the Materials Project"]}, "unpaired_electrons_outside_4f_shells": {"+1": 0, "0": 1}, "capture_of_a_carrier": {"charge_before": 0, "captures": "hole", "zero_phonon_line_eV": 1.66, "relaxation_energy_eV": 0.17, "mean_phonon_energy_meV": null, "huang_rhys_factor": null, "classical_barrier_to_nonradiative_capture_eV": null, "emission_peak_if_radiative_eV": 1.5, "emission_width_at_300_K_eV": 0.22}}, "structure": {"cell": {"a": 13.199, "b": 10.184, "c": 6.682, "beta": 91.21}, "sites": [["Sr", "4e", 0, 0.0983, 0.25], ["Sr", "8f", 0.1226, 0.3692, 0.5427], ["Al", "8f", 0.2051, 0.1231, 0.9197], ["P", "8f", 0.1186, 0.3225, 0.0237], ["P", "8f", 0.1608, 0.0789, 0.5789]], "relaxed_in": "r²SCAN", "starting_structure": "a calculated one from the Materials Project"}, "ground_state": {"method": "r²SCAN", "program": "our DFT code", "energy_above_hull_meV_per_atom": 0, "magnetic_order": "none"}, "notes_on_the_results": {"notes": ["Charges from +1 to −3 were calculated, in a supercell of 54 atoms whose images lie 10.2 Å apart. There, at one mean-value k-point, away from Γ, VASP relaxed 21 defect structures with PBEsol, and then, with r²SCAN, the best at each charge that the defect held. A relaxation stops, often at its first step in the second functional, once it is predicted to gain under 4 meV more in the first or 8 meV in the second, and that gain is counted. One that runs out of steps may have up to 50 meV left. The size correction (after Kumagai and Oba) uses a static permittivity of 13.3 to 17.2 by axis. Of two sites it is on the one that is lowest at a charge of +1, by 0.35 eV in PBEsol. Its other charges were started only there, and on another site its levels may differ.", "Aligned by the mean electrostatic potential, HSE06's valence-band top lies 0.28 eV below r²SCAN's, and its conduction-band bottom 0.07 eV above r²SCAN's, whose gap is 1.62 eV with the supercell's settings. Unless it is said below, a deep level stays put while those edges move, so its depth changes by that edge's shift.", "At the level (+1/0) the electron is localised on a single Pr (one with 6 P neighbours), though it is at the point of spreading. Its energy is taken from the orbital that it fills, in the distorted cell with that orbital empty, since r²SCAN would spread it out, and moves with the conduction-band bottom from r²SCAN to HSE06. It isn't known whether the defect can turn negative, since no starting structure put a second electron into the first one's distortion.", "At a charge of +1, it has 6 P at 2.93 to 3.11 Å and 4 Al at 3.52 to 3.66 Å, where Sr had 6 P at 3.03 to 3.17 Å and 4 Al at 3.54 to 3.68 Å. At a charge of 0 the defect has the localised electron. 56% of its orbital is on one Pr. The Pr's 6 bonds to P, of 2.93 to 3.11 Å, lengthen by between 0.01 and 0.05 Å.", "At a charge of 0 the defect can capture a hole from the valence-band top, which frees 1.66 eV. The atoms then move, by 1.4 amu^½ Å in mass-weighted distance, and give 0.17 eV to phonons, so the emission peaks at 1.50 eV. Of that relaxation, 0.10 eV is the correction for the cell's size, mostly for the ions' polarisation beyond it. The motion and its forces are only those within the cell. They relax too little within the cell for the phonons' energy to be told from noise, but by a classical estimate the band is 0.22 eV wide at half its height at 300 K. As it came, that energy is 33 meV, for a Huang–Rhys factor of 5.0, which is only for information. The two states' parabolas cross 3.4 eV up, which is the classical barrier to capture without light. Any error in HSE06's gap passes into these energies. This isn't the light of a transition within Pr's own d or f shells, which wasn't calculated. With so little relaxation the barrier can't be told from noise either. In our tests in GaN, this method's emission peaks were 0.15 to 0.9 eV too low.", "With the Fermi level at the valence-band top, the formation energy is 8.37 eV at a charge of −3. By these runs that charge is never stable, and in a larger cell the defect may not keep it.", "With the Fermi level less than 0.73 eV above the valence-band top its energy is below zero, so it would form until it had pushed the Fermi level back.", "At a charge of −2, where it isn't stable, the last carriers may be the band's own, which only so small a cell holds near the defect. Only the nearest neighbours are listed, so longer bonds may be left out.", "The remaining notes are on the crystal's structure and ground state.", "Learned potentials relaxed some other structures of this formula and put them higher, and DFT didn't calculate them, so one may still be lower."]}, "run_times": {"this_property": ["Our DFT code, r²SCAN single point (18 atoms, 24 k-points): 9 s on 4 vCPUs (AMD EPYC).", "Our DFT code, HSE06 single point (18 atoms, 36 k-points): 84 s on 32 vCPUs (AMD EPYC).", "Our DFT code, r²SCAN single point with band energies (18 atoms, 50 k-points, bands at 4 k-points): 13 s on 4 vCPUs (AMD EPYC).", "Our DFT code, r²SCAN DFPT Γ-point phonons, permittivity and Born charges with their ground state (18 atoms, 32 k-points, further k-points of its own for the field's response): 81 s on 16 vCPUs (AMD EPYC).", "pydefect, finite-size charge corrections, 31 runs: 2 to 3 s each on 4 vCPUs (AMD EPYC), summing to 83 s.", "Its runs, timed or not, include those on the perfect crystal, and any on an element, but not those behind its hull of competing phases."]}}